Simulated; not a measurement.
{"formula": "Sr3TaP4", "space_group": "Pnma", "property": "electric field gradients and quadrupole couplings", "method": {"name": "r²SCAN+rVV10", "program": "dft", "known_error": "In our tests on 74 crystals, 83 quadrupole couplings of various elements lay typically 10% from the measured ones, and within 25% four times in five, though small ones can be far off."}, "notes": ["The gradients are for atoms at rest. Vzz is the tensor's principal value of largest size. A coupling is the size of eQVzz/h, for the isotope's tabulated quadrupole moment Q (Stone, IAEA, INDC(NDS)-0833, 2021). A site's number counts its element's sites in the structure's order.", "Spin–orbit coupling is left out, which can move the gradients at and beside Ta. In our tests it moved some heavy elements' by next to nothing, and Bi's in Bi₂Se₃ by over half."], "caution": "Some of these results are doubtful; see the notes after them.", "values": {"sites": {"Sr1": {"Vzz_1e21_V_per_m2": -3.46, "asymmetry": 0.28, "Vzz_axis": "at 71° to its shortest bond (to P)", "isotope": "87Sr", "quadrupole_coupling_size_MHz": 25.5, "highest_NQR_line_MHz": 4.23}, "Sr2": {"Vzz_1e21_V_per_m2": 3.46, "asymmetry": 0.73, "Vzz_axis": "at 82° to its shortest bond (to P)", "isotope": "87Sr", "quadrupole_coupling_size_MHz": 25.5, "highest_NQR_line_MHz": 4.06}, "Ta": {"Vzz_1e21_V_per_m2": 14.1, "asymmetry": 0.61, "isotope": "181Ta", "quadrupole_coupling_size_MHz": 1082, "highest_NQR_line_MHz": 223}, "P1": {"Vzz_1e21_V_per_m2": -5.26, "asymmetry": 0.07}, "P2": {"Vzz_1e21_V_per_m2": -3.75, "asymmetry": 0.32}, "P3": {"Vzz_1e21_V_per_m2": 8.54, "asymmetry": 0.46}}}, "structure": {"cell": {"a": 8.557, "b": 10.213, "c": 9.412}, "sites": [["Sr", "4c", 0.1432, 0.25, 0.0791], ["Sr", "8d", 0.0595, 0.5488, 0.3082], ["Ta", "4c", 0.2444, 0.25, 0.5223], ["P", "4c", 0.0008, 0.25, 0.4026], ["P", "4c", 0.1877, 0.25, 0.7633], ["P", "8d", 0.1317, 0.5413, 0.9839]], "relaxed_in": "r²SCAN+rVV10", "starting_structure": "a calculated one from the Alexandria database"}, "ground_state": {"method": "r²SCAN+rVV10", "program": "dft", "energy_above_hull_meV_per_atom": 99, "magnetic_order": "none"}, "notes_on_the_results": {"notes": ["At Ta, P1, P2 and P3, a coarser mesh of k-points may change the gradient by up to a quarter, or by 0.04 × 10²¹ V/m² where it is small."]}, "run_times": {"this_property": ["r²SCAN+rVV10 single point with electric field gradients, 2 runs (32 atoms): 14 s (72 k-points) and 18 s (128 k-points) on 16 vCPUs (AMD EPYC)."]}}